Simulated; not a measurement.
{"formula": "HoCo2Ge2", "space_group": "I4/mmm", "property": "optical response and colour of a metal", "method": {"name": "r²SCAN", "program": "our DFT code", "known_error": "In our tests on 21 metals, its reflectance near 633 nm missed the measured one by 4 percentage points in the median, but by 19 to 28 in copper, TiN and AuAl₂, and in an earlier test by 38 in VN."}, "notes": ["The spectrum is that of independent particles, without local fields or spin–orbit coupling. The free electrons' damping isn't calculated, but taken as 0.1 eV. The transitions between bands are smeared by 0.1 eV, and their lifetimes, which would smooth peaks and dips, are left out.", "A reflectance is a flat surface's at normal incidence, and the colour is that of its mirror reflection in daylight. They and ε are means over polarisations. The film is free-standing and has that mean ε, and the sunlight is AM1.5G. The sphere is far smaller than the wavelength, and a value for a range is a mean over photon energy.", "These are the figures of the magnetic order that is given, and can change much with that order. The plasma energy and colour can be far off if the moments are false. Its magnetic order, with its orbitals, has less symmetry than the structure, and so adds to any difference between polarisations. Domains, or warmth, would average that part out. The 4f electrons of Ho are held in the core, so every transition from or to them is missing.", "The lowest plasmon is taken as the first energy at which ε₁ rises through zero with an ε₂ under 2, or under 5 if that zero is sharp. The strongest peak of energy loss can lie far higher. Over 8 eV ε₁ often grazes zero, so the plasmon can be many eV wide, and another zero could have counted. Its energy hasn't been tested against measurement.", "The remaining notes are on the crystal's structure and ground state.", "Ho is calculated as trivalent, with its 4f electrons held in the core, so their moment and levels are left out. Its PAW file is pslibrary's, regenerated with an added f projector that was set by agreement with VASP.", "r²SCAN can give a metal moments that are too large, or that the real one lacks, and can choose the wrong order."], "caution": "The crystal's structure or ground state is in some doubt; see the notes after the results.", "values": {"unscreened_plasma_energy_of_free_electrons_eV": 3.59, "polarisation_of_plasmon_and_onset": "along c", "lowest_plasmon_eV": 18.08, "interband_onset_eV": null, "reflectance_percent": {"450 nm": 43, "550 nm": 41, "633 nm": 45, "650 nm": 45}, "permittivity_at_633_nm": {"ε1": 1.9, "ε2": 14}, "interband_ε2": {"0.5 eV": 57, "0.75 eV": 30, "1 eV": 23, "1.25 eV": 18, "1.5 eV": 14, "2 eV": 13, "3 eV": 11, "5 eV": 8.9}, "colour_CIELAB": {"L*": 71, "a*": 3, "b*": -1, "C*": 3}, "sunlight_absorbed_by_an_opaque_piece_percent": 48, "daylight_through_a_10_nm_film_percent": 35, "width_of_hyperbolic_range_eV": null, "absorption_of_a_small_sphere_in_water_um2_per_um3": {"400 to 700 nm": 17, "700 to 1350 nm": 8.4}, "mean_interband_ε2_from_800_to_2500_nm": 25}, "structure": {"cell": {"a": 3.984, "c": 9.814}, "sites": [["Ho", "2a", 0, 0, 0], ["Co", "4d", 0, 0.5, 0.25], ["Ge", "4e", 0, 0, 0.3703]], "relaxed_in": "r²SCAN", "starting_structure": "a calculated one from the Materials Project"}, "ground_state": {"method": "r²SCAN", "program": "our DFT code", "energy_above_hull_meV_per_atom": 0, "magnetic_order_without_4f_moments": "antiferromagnetic"}, "notes_on_the_results": {"notes": ["The free electrons' plasma energy is 3.59 eV (3.2 across c and 4.3 along c). The plasmon is given for light polarised along c, where the crystal conducts best. That polarisation's ε₁ first rises through zero at 1.68 eV, but with an ε₂ of 8.7 that is too damped to count as a plasmon. The lowest zero that is sharp, or has little loss, is the plasmon at 18.08 eV.", "For light polarised along c, the ε₂ of the transitions between bands is already over 1 at 0.3 eV, the lowest energy that is looked at, so no onset is given. A clear window, in which it stays under 1 just above the plasmon, is looked for only where the plasmon lies under 5 eV.", "At 633 nm, by axis, ε is 1.9 + 15i across c and 1.9 + 10i along c. Depending on the polarisation, the reflectance runs from 39 to 50%, a contrast of 11 points.", "The absorption of a small sphere of it in water has no strong, clear peak between 0.5 and 5 eV, but rises to 41 μm² per μm³ by 5 eV. The sphere's plasmon needs ε₁ near −3.5 and a small ε₂.", "From 0.56 eV to 1.67 eV, ε₁ is negative for one polarisation and positive for another, and that is the widest of several such stretches. But to count as hyperbolic it has to be larger in size than ε₂ in both, and no such range is 0.05 eV wide. Within that stretch it comes nearest at 0.72 eV, where ε is −10 + 35i across c and −58 + 35i along c.", "The order of its spins splits polarisations that the structure makes alike, so its contrast between polarisations and any hyperbolic range may owe something to that order, and aren't given as values.", "The remaining notes are on the crystal's structure and ground state.", "In its magnetic order, a distortion strains the crystal by up to 1.1%, which is averaged out in the structure that is given."]}, "run_times": {"this_property": ["Our DFT code, r²SCAN single point with independent-particle optics (10 atoms, 600 k-points, 78 empty bands, spin-polarised): 60 min on 16 vCPUs (AMD EPYC)."]}}